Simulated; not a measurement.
{"formula": "LaCuTeSe", "space_group": "P2_1/c", "property": "surface energy and band edges", "of": {"face": "(1 1 2)", "termination": "La2CuTeSe, with Se at 0.23 Å beneath it as cut"}, "method": {"name": "r²SCAN+rVV10 on a slab, with HSE06 for the band edges that are marked so", "program": "dft", "known_error": "In our tests on ten faces, ionisation energies were on average 0.4 eV off in HSE06 and 0.8 in r²SCAN, and up to 1.1 and 1.7 too low (MgO), and seven faces' affinities 0.3 and 0.4 eV off on average, and up to 0.9 and 1.2; the surface energy is untested."}, "notes": ["The cut breaks 5.9 La–Se (2.98 to 3.02 Å), 5.9 La–Te (3.27 to 3.74 Å) and 4.4 Cu–Te (2.64 to 2.72 Å) bonds per nm², besides 0.7 Cu–Cu (2.63 Å) contacts, for the two new faces together.", "The slab is bare and stoichiometric. A learned potential (PET-OMat) chose its cut and starting positions, from which r²SCAN+rVV10 relaxed it, with its middle held. A reconstruction may have been missed.", "The remaining notes are on the crystal's structure and ground state.", "r²SCAN+rVV10 puts Cu's and Ag's filled d levels too high, so such a compound's gap is typically 0.6 to 1.1 eV too narrow, and can close.", "With spin–orbit coupling a gap in r²SCAN+rVV10 is usually too narrow, so it needn't be nearer the real one than the gap without."], "caution": "Some of these results are doubtful; see the notes after them.", "structure": {"cell": {"a": 6.645, "b": 7.897, "c": 7.573, "beta": 94.96}, "sites": [["La", "4e", 0.1582, 0.0353, 0.2842], ["Cu", "4e", 0.4453, 0.655, 0.4549], ["Te", "4e", 0.3801, 0.1059, 0.7234], ["Se", "4e", 0.0967, 0.7254, 0.5002]], "relaxed_in": "r²SCAN+rVV10", "starting_structure": "a calculated one from the Open Quantum Materials Database", "slab": {"atoms": 96, "thickness_A": 17.6, "surface_cell": {"a": 10.32, "b": 13.14, "gamma": 84.1}}}, "values": {"surface_energy_J_per_m2": 0.76, "ionisation_energy_eV": 4.33, "electron_affinity_eV": 3.66, "ionisation_energy_hse06_eV": 4.6, "electron_affinity_hse06_eV": 3.57, "gap_at_face_eV": 0.67, "tensile_surface_stress_averaged_over_directions_N_per_m": 0.0, "outer_atoms_move_out_from_slab_middle_A": {"Se": 0.24, "La": {"least": -0.49, "greatest": -0.28}, "Cu": -1.38, "Te": -0.06}}, "ground_state": {"method": "r²SCAN+rVV10", "program": "dft", "energy_above_hull_meV_per_atom": 0, "magnetic_order": "none"}, "notes_on_the_results": {"notes": ["Those differ slightly, which adds to the error of any difference between the runs, and can by itself fail a check.", "Relaxing forms new Cu–Se bonds of 2.58 Å.", "It moves Cu atoms by up to 1.5 Å, so the values are of a face that has rearranged, and may no longer end as it was cut.", "The values leave out spin–orbit coupling, which takes the crystal's gap from 0.67 to 0.51 eV, and can move both band edges.", "Another cut of this face gives 0.81 J/m²."]}, "run_times": {"this_property": ["The learned potential PET-OMat, first guess at the structure, which DFT may not use (16 atoms): 8 s on 4 vCPUs (AMD EPYC).", "The learned potential PET-OMat, screening and relaxations of candidate slabs, 3 runs (at most 128 atoms): from 68 s (1 face) to 6.0 min (13 faces) on 16 vCPUs, summing to 8.9 min.", "r²SCAN+rVV10 relaxation in a fixed cell, 8 runs (cell with vacuum): from 59 s (32 atoms, 12 k-points, 5 steps) to 4.3 min (96 atoms, 6 k-points, 8 steps) on 16 vCPUs (Intel Xeon), summing to 20 min.", "r²SCAN+rVV10 single point, 14 runs: from 13 s (16 atoms, 105 k-points) to 3.4 min (96 atoms, 9 k-points, cell with vacuum) on 16 vCPUs, summing to 17 min.", "r²SCAN+rVV10 single point (16 atoms, 72 k-points): 43 s on 4 vCPUs (Intel Xeon 6975P-C).", "r²SCAN+rVV10 single point with band energies, 4 runs (cell with vacuum): from 1.9 min (48 atoms, 15 k-points, bands at 17 k-points) to 6.7 min (96 atoms, 9 k-points, bands at 14 k-points) on 16 vCPUs (Intel Xeon), summing to 20 min.", "r²SCAN+rVV10 single point with band energies, 2 runs (16 atoms, bands at 1 k-point): 29 s (40 k-points) and 32 s (54 k-points) on 4 vCPUs (Intel Xeon).", "HSE06 single point (16 atoms, 40 k-points): 30 s on 32 vCPUs (Intel Xeon).", "HSE06 single point, 4 runs (cell with vacuum): from 2.0 min (32 atoms, 6 k-points) to 9.8 min (64 atoms, 4 k-points) on 16 vCPUs (Intel Xeon), summing to 24 min.", "HSE06 single point (16 atoms, 40 k-points): 4.5 min on 32 vCPUs (AMD EPYC).", "Together these used 27 vCPU-hours.", "These runs were for 4 cuts of its faces together."]}}